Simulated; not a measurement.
{"formula": "Cs5GaBr6", "space_group": "C2/m", "property": "Bader charges", "method": {"name": "r²SCAN+rVV10, with Bader's analysis of the density", "program": "our DFT code", "known_error": "In our tests on over 100 crystals, our DFT code's and VASP's mean charges of an element differed by 0.01 e in the median, and by about 0.3 e at most, in perchlorates, where our DFT code's match a calculation with all the electrons."}, "notes": ["A Bader charge is not an oxidation state: in a salt it's usually smaller, and in an alloy it also counts how the atoms share the space.", "Our own script averages the atoms' charges, and gives any maximum of the density on a bond between two like atoms of a non-metal or metalloid to those atoms.", "The remaining notes are on the crystal's structure and ground state.", "The gap of a halide in r²SCAN+rVV10 is typically 25 to 35% too narrow, by our tests."], "values": {"mean_charges_e": {"Cs": 0.83, "Ga": 0.68, "Br": -0.81}, "mean_basin_volumes_Å3": {"Cs": 40.5, "Ga": 28.0, "Br": 46.5}}, "structure": {"cell": {"a": 8.655, "b": 14.95, "c": 8.624, "beta": 109.61}, "sites": [["Cs", "2a", 0, 0, 0], ["Cs", "4g", 0, 0.3266, 0], ["Cs", "4h", 0, 0.1645, 0.5], ["Ga", "2d", 0, 0.5, 0.5], ["Br", "4i", 0.2739, 0, 0.7405], ["Br", "8j", 0.2304, 0.3461, 0.7324]], "relaxed_in": "r²SCAN+rVV10", "starting_structure": "a calculated one from the Alexandria database"}, "ground_state": {"method": "r²SCAN+rVV10", "program": "our DFT code", "energy_above_hull_meV_per_atom": 103, "magnetic_order": "none"}, "notes_on_the_results": {"notes": ["The basins leave out 3% of the cell, where the density is under 0.001 electrons per bohr³."]}, "run_times": {"this_property": ["Our DFT code, r²SCAN+rVV10 single point with Bader charges (12 atoms, 100 k-points): 14 s on 16 vCPUs (Intel Xeon)."]}}